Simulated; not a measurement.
{"formula": "LaN", "space_group": "Fm-3m", "property": "the elastic constants, and the bulk, shear and Young's moduli, in a hybrid", "method": {"name": "small strains in a hybrid, starting from the crystal as relaxed in HSEsol", "program": "dft", "run_in": "HSEsol", "as_run": ["The DFT code strained the relaxed crystal in HSEsol. Its stresses are corrected for a coarse k-mesh by runs of r²SCAN. r²SCAN has next to no gap there, so that correction is rough."], "in_general": "The crystal is strained slightly along each independent direction, in the hybrid that relaxed it and its own magnetic order. Each cell's atoms are relaxed on a coarse k-mesh, and r²SCAN's change of stress on a fine one corrects for that, except in a magnetic or correlated insulator, or where a strain nearly closes r²SCAN's gap. The moduli are Hill's means at 0 K. The DFT code relaxes the crystal and each strained cell's atoms, and gives the stresses. Our own scripts combine them and fit the constants."}, "caution": "Some of these results are doubtful; see the notes after them.", "structure": {"cell": {"a": 5.254}, "sites": [["La", "4a", 0, 0, 0], ["N", "4b", 0.5, 0.5, 0.5]], "relaxed_in": "HSEsol", "starting_structure": "a measured one from the Crystallography Open Database"}, "values": {"bulk_modulus_in_GPa": 144, "shear_modulus_in_GPa": 81, "Young's_modulus_in_GPa": 206}, "notes_on_the_results": {"notes": ["The DFT code strained the relaxed crystal in HSEsol. Its stresses are corrected for a coarse k-mesh by runs of r²SCAN. r²SCAN has next to no gap there, so that correction is rough.", "Elastic constants in GPa (atoms relaxed under strains of about 2%): C₁₁ = 255, C₁₂ = 88.9, C₄₄ = 80.2.", "A polycrystal, by Hill's mean: bulk modulus 144 GPa, shear modulus 81.4 GPa, Young's modulus 206 GPa, Poisson's ratio 0.26.", "With 2,000 k-points on the coarse mesh in place of 1,331, the bulk and shear moduli are 144 and 81.4 GPa, and single strains' stiffnesses move by up to 1%.", "Held at the hybrid's lattice and not its own, and with its atoms relaxed, r²SCAN gives a bulk modulus of 147 GPa and a shear modulus of 75.5 GPa."], "on_the_method": {"caveats": ["With 2,000 k-points on the coarse mesh in place of 1,331, the bulk and shear moduli are 144 and 81.4 GPa, and single strains' stiffnesses move by up to 1%."]}}, "run_times": {"this_calculation": ["r²SCAN relaxation in a fixed cell for the elastic constants (2 atoms, 22×22×22 k-mesh, 1 step): 7 s on 4 vCPUs (Intel Xeon).", "r²SCAN relaxation in a fixed cell for the elastic constants, 2 runs (2 atoms, 22×22×22 k-mesh, 1 step): 4 to 7 s each on 16 vCPUs (AMD EPYC).", "HSEsol relaxation in a fixed cell for the elastic constants, 2 runs (2 atoms, 11×11×11 k-mesh, 1 step): 43 to 52 s each on 16 vCPUs (AMD EPYC).", "r²SCAN single point for the elastic constants, 6 runs (2 atoms): from 3 s (11×11×11 k-mesh) to 18 s (22×22×22 k-mesh) on 4 vCPUs (Intel Xeon), summing to 47 s.", "HSEsol single point for the elastic constants, 2 runs (2 atoms, 2,000 k-points): 2.3 to 2.4 min each on 16 vCPUs (AMD EPYC).", "Together these used 1.8 vCPU-hours."]}}